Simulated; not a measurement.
{"what": "The passage of one W atom through graphene with no defect, at 4% biaxial tension.", "series": ["Metals through graphene with no defect, at 4% biaxial tension (the metal changes)", "W through graphene with no defect, under biaxial tension (the strain changes)"], "method": "Plane-wave PAW DFT in our DFT code, with a smooth cutoff about 390 eV, Gaussian smearing of 0.05 eV, a dipole correction and a search for lower electronic states at each minimum and top. Structures, and every value that names no other method, are from r²SCAN+rVV10 on a shifted 2×2 k-mesh, at its own lattice constant. The values of HSE06+rVV10, rev-vdW-DF2, RPBE are single points at those structures, and not their own minima or saddles. HSE06's rVV10 has our DFT code's own fitted damping. RPBE has no dispersion. Each value under energies includes the change that r²SCAN+rVV10 gave on a shifted 4×4 k-mesh. The periodic cell is neutral, with one guest, and the sheet free-standing, with no substrate, metal film or field. Energies are static, with no zero-point or thermal terms, and with collinear spin and no spin–orbit coupling.", "search": "The learned potential PET-MAD-S 1.6 proposed the structures: it dropped the atom on up to ten spots of each face (or of one, where they're alike) and put it at 16 random places in the sheet, all within 2.3 Å of the cell's middle, and relaxed 6 ways through, of which 1 had its minima relaxed in DFT. The minima and tops given here were then relaxed in r²SCAN+rVV10, with every atom free and the cell fixed, the tops by a climbing elastic band. The atom was also dropped on any of the usual sites that those lacked in r²SCAN+rVV10 itself. The path is the lowest over all those hops, which may be joined through copies by symmetry. Hops that looked far lower than the highest weren't climbed. No path was tried on which the atom stays behind in place of one of the sheet's, so a lower route may exist. The landings and the path were chosen on the coarser k-mesh. In choosing the deepest minimum, one more within 0.15 eV of the lowest was also compared on the finer one.", "lab_check": "The barriers are unchecked, as we found no measured one for a metal's passage through a known opening. Against related measurements, mostly on supported sheets or bulk crystals, r²SCAN+rVV10 missed two of our marks. Taking a top under the free atom's energy plus 0.3 eV as passable, it gave 4 of 5 reported outcomes (3 of them inferred with DFT's help), but not the only one that was blocked, Au at bilayer silica. For K on graphene it gave a binding 46% (0.46 eV) stronger, and a height just over 7% lower, than those on graphite, against marks of 25% and 7%. It met our marks on 6 bond lengths in graphene's holes (1.2% off on average; 4 are EXAFS fits of N-doped carbon powders) and on adatoms' sites and magnetism (5 of 6 right, but not Co's site).", "known_errors": "The search can miss a lower path or minimum. A second one, with other random starts and twice the effort, moved 5 of 58 random cases' barriers by over 0.1 eV: one down by 0.4 eV (53%), and four up by 8 to 14%. Another learned potential led DFT to a barrier over 0.1 eV lower in 2 of 27 (by 4 to 5%), and to such a deeper minimum in 1 of 28 (by 7% of its binding). Cells about twice as large moved 10 barriers by 0.05 eV on average (1.5% of their mean, but 45% of the smallest), and their binding energies by up to 7%, though the cases that depend most on the k-mesh weren't among them. In 4 cases VASP, on the same structures, differed by up to 0.02 eV in the barrier (at most 8%) and up to 0.13 eV in the binding energy (29% of that one).", "definitions": "A minimum counts if the guest has pulled none of the sheet's atoms from its place, or else only where no other was found. A landing is the lowest such one that an atom dropped from that side relaxed into, which can lie within the sheet, or at which the proposed paths stopped at over 0.5 Å from the middle on that side, if the way from there has the same top. A barrier is the path's top over that landing, so it leaves out the energy to get away again afterwards. The binding energy is the free atom's and the empty sheet's, less that of the deepest minimum that counts, which needn't lie on the path. A height is over the sheet's middle plane, as that lies about the atom. The solid metal is bcc W.", "empty_sheet": {"cell": "C72", "unstrained_lattice_constant_A": 2.455, "faces_are_alike": true, "widest_straight_channel_radius_to_the_nuclei_A": 1.47, "buckling_A": 0.0, "cell_moment_muB": {"r²SCAN+rVV10": 0.0, "HSE06+rVV10": 0.0, "rev-vdW-DF2": 0.0, "RPBE": 0.0}, "work_function_of_the_upper_face_eV": 4.6}, "free_atom_moment_muB": {"r²SCAN+rVV10": 6.0, "HSE06+rVV10": 6.0, "rev-vdW-DF2": 6.0, "RPBE": 6.0}, "outcome": "In r²SCAN+rVV10 the cell's moment is 6 μB at the upper landing and 0 at the top, so the barrier assumes that the spin changes freely on the way.", "energies": {"barrier_from_above_eV": {"r²SCAN+rVV10": 3.64, "HSE06+rVV10": 3.79, "rev-vdW-DF2": 3.19, "RPBE": 3.78}, "binding_energy_eV": {"r²SCAN+rVV10": 0.85, "HSE06+rVV10": 0.8, "rev-vdW-DF2": 0.95, "RPBE": 0.3}, "top_over_the_free_atom_eV": {"r²SCAN+rVV10": 2.79, "HSE06+rVV10": 2.99, "rev-vdW-DF2": 2.24, "RPBE": 3.48}, "deepest_minimum_over_the_solid_metal_eV": {"r²SCAN+rVV10": 7.51}, "top_over_the_solid_metal_eV": {"r²SCAN+rVV10": 11.15}}, "agreement": {"barrier_from_above": "The 4 functionals span 0.60 eV (16% of r²SCAN+rVV10's value), and agree on the sign.", "binding_energy": "The 4 functionals span 0.65 eV (76% of r²SCAN+rVV10's value), and agree on the sign.", "top_over_the_free_atom": "The 4 functionals span 1.24 eV (44% of r²SCAN+rVV10's value), and agree on the sign."}, "rates": {"about": "log₁₀ of the passages a second of an atom at the upper landing, by Arrhenius's law with an assumed, and not calculated, attempt frequency of 10¹³ per second. It leaves out getting away on the far side, and the atom's leaving by easier ways.", "at_100_C": {"r²SCAN+rVV10": -36.2, "HSE06+rVV10": -38.2, "rev-vdW-DF2": -30.1, "RPBE": -38.1, "spread_in_decades": 8.1}, "at_400_C": {"r²SCAN+rVV10": -14.3, "HSE06+rVV10": -15.4, "rev-vdW-DF2": -10.9, "RPBE": -15.3, "spread_in_decades": 4.5}}, "landing_from_above": {"height_A": 2.25, "nearest_neighbours_A": {"C": [2.34, 2.35]}, "guest_hirshfeld_moment_muB": 4.89, "guest_bader_charge_e": 0.44, "largest_move_of_a_sheet_atom_A": 0.04, "cell_moment_muB": {"r²SCAN+rVV10": 6.0, "HSE06+rVV10": 6.0, "rev-vdW-DF2": 5.99, "RPBE": 6.0}, "about_the_moments": "On the finer k-mesh r²SCAN+rVV10 gives the cell 5.77 μB, so these moments, and the splitting of any levels, come partly from the coarser one.", "work_function_of_the_upper_face_eV": 4.32}, "top_of_the_path": {"height_A": -0.38, "nearest_neighbours_A": {"C": [1.94, 1.95, 1.97, 1.99, 2.39, 2.45, 2.45, 2.46]}, "guest_hirshfeld_moment_muB": 0.66, "guest_bader_charge_e": 1.66, "sheet_bonds_opened": ["C–C from 1.47 to 2.91 Å", "C–C from 1.47 to 2.90 Å"], "largest_move_of_a_sheet_atom_A": 1.56, "cell_moment_muB": {"r²SCAN+rVV10": 0.0, "HSE06+rVV10": 0.0, "rev-vdW-DF2": 0.0, "RPBE": 0.0}, "work_function_of_the_upper_face_eV": 4.55, "energy_of_bending_the_sheet_alone_eV": 11.71}, "path": {"about": "From above to below, in r²SCAN+rVV10, without the finer mesh. Energies count from the landing from above, and the images' include the smearing's entropy.", "steps": [{"minimum_eV": 0.0, "height_A": 2.25, "nearest_neighbours_A": {"C": [2.34, 2.35]}}, {"hop": "not climbed, as it looked far lower than the highest"}, {"minimum_eV": 0.06, "height_A": 1.65, "nearest_neighbours_A": {"C": [2.2, 2.22, 2.22, 2.25, 2.25, 2.27]}}, {"hop": "climbed", "top_eV": 2.48, "images_height_A": [1.65, 1.65, 1.4, 1.18, 1.13], "images_eV": [0.07, 0.35, 2.48, 1.53, 1.32], "images_cell_moment_muB": [0.0, 0.0, 2.0, 0.0, 0.0]}, {"minimum_eV": 1.32, "height_A": 1.13, "nearest_neighbours_A": {"C": [1.95, 1.95, 1.96, 1.96, 2.32, 2.32]}}, {"hop": "climbed", "top_eV": 3.65, "images_height_A": [1.13, 0.61, 0.11, -0.38, -0.81], "images_eV": [1.32, 3.2, 2.82, 3.65, 3.44], "images_cell_moment_muB": [0.0, 0.0, 0.0, 0.0, 0.0], "its_dips_relaxed": [{"minimum_eV": 2.03, "height_A": -0.09, "nearest_neighbours_A": {"C": [2.01, 2.01, 2.06, 2.13, 2.19, 2.35, 2.54, 2.57]}}]}, {"minimum_eV": 3.44, "height_A": -0.81, "nearest_neighbours_A": {"C": [1.97, 1.97, 2.0, 2.0, 2.53, 2.53, 2.56, 2.56]}}, {"hop": "climbed", "top_eV": 3.46, "images_height_A": [-0.81, -0.84, -1.18, -1.17, -1.65], "images_eV": [3.44, 3.46, 2.62, 1.49, 0.07], "images_cell_moment_muB": [0.0, 2.0, 0.0, 0.0, 0.0]}, {"minimum_eV": 0.06, "height_A": -1.65, "nearest_neighbours_A": {"C": [2.2, 2.22, 2.22, 2.25, 2.25, 2.27]}}, {"hop": "not climbed, as it looked far lower than the highest"}, {"minimum_eV": 0.0, "height_A": -2.25, "nearest_neighbours_A": {"C": [2.34, 2.35]}}]}, "structures": {"about": "Cartesian positions in Å, from r²SCAN+rVV10, of the guest and of 24 of the sheet's atoms about its way.", "cell": [[15.318, 0.0, 0.0], [-7.659, 13.265, 0.0], [0.0, 0.0, 14.0]], "empty": ["C 0.00 1.47 0.00", "C 1.28 0.74 0.00", "C -1.28 3.68 0.00", "C 0.00 2.95 0.00", "C 2.55 -2.95 0.00", "C 1.28 -0.74 0.00", "C 2.55 -1.47 0.00", "C 2.55 1.47 0.00", "C 3.83 0.74 0.00", "C 1.28 3.68 0.00", "C 2.55 2.95 0.00", "C 3.83 -0.74 0.00", "C -3.83 0.74 0.00", "C -2.55 -2.95 0.00", "C -1.28 -3.68 0.00", "C -3.83 -0.74 0.00", "C -2.55 -1.47 0.00", "C -2.55 1.47 0.00", "C -1.28 0.74 0.00", "C -2.55 2.95 0.00", "C 0.00 -2.95 0.00", "C 1.28 -3.68 0.00", "C -1.28 -0.74 0.00", "C 0.00 -1.47 0.00"], "landing_from_above": ["W 1.91 1.11 2.26", "C -0.02 1.48 0.01", "C 1.27 0.73 0.04", "C -1.28 3.69 0.00", "C -0.01 2.96 0.00", "C 2.55 -2.95 0.00", "C 1.27 -0.76 0.01", "C 2.56 -1.49 0.00", "C 2.56 1.48 0.04", "C 3.85 0.73 0.01", "C 1.27 3.70 0.00", "C 2.56 2.97 0.01", "C 3.84 -0.74 0.00", "C -3.83 0.74 0.00", "C -2.55 -2.95 0.00", "C -1.28 -3.69 0.00", "C -3.83 -0.74 0.00", "C -2.55 -1.47 0.00", "C -2.56 1.48 0.00", "C -1.28 0.74 0.00", "C -2.56 2.95 0.00", "C 0.00 -2.95 0.00", "C 1.28 -3.69 0.00", "C -1.28 -0.74 0.00", "C 0.00 -1.48 0.00"], "top_of_the_path": ["W 0.46 0.75 -0.05", "C 0.40 2.12 1.35", "C 1.62 1.40 1.37", "C -1.28 3.71 0.12", "C 0.10 3.14 0.40", "C 2.56 -3.05 -0.07", "C 1.28 -1.03 -0.18", "C 2.56 -1.60 -0.06", "C 2.64 1.65 0.34", "C 3.84 0.75 0.10", "C 1.37 3.85 0.12", "C 2.63 3.10 0.10", "C 3.81 -0.75 0.03", "C -3.91 0.70 -0.08", "C -2.60 -3.01 -0.11", "C -1.31 -3.76 -0.11", "C -3.90 -0.78 -0.10", "C -2.64 -1.56 -0.13", "C -2.65 1.41 -0.08", "C -1.52 0.60 -0.21", "C -2.55 2.93 0.02", "C -0.03 -3.07 -0.13", "C 1.27 -3.77 -0.09", "C -1.41 -0.83 -0.21", "C -0.01 -1.64 -0.20"]}, "run_times": ["relaxation with r²SCAN+rVV10 in our DFT code (2 atoms): 4 s on 8 vCPUs (AMD EPYC).", "starting structures, relaxed by the learned potential PET-MAD-S 1.6 (72 atoms): 54 s on 4 vCPUs (AMD EPYC).", "r²SCAN+rVV10 relaxations in our DFT code, with searches for lower electronic states, 9 runs (72 to 73 atoms): 68 to 256 s each on 16 vCPUs (AMD EPYC).", "a search for resting places and paths, by the learned potential PET-MAD-S 1.6 (73 atoms): 403 s on 8 vCPUs (Intel Xeon).", "r²SCAN+rVV10 climbing elastic band in our DFT code, with a search for lower electronic states at its top, 3 runs (73 atoms): 623 to 756 s each on 16 vCPUs (AMD EPYC).", "single points in our DFT code, with searches for lower electronic states, by r²SCAN+rVV10, rev-vdW-DF2, RPBE, 5 runs (1 to 73 atoms): 28 to 611 s each on 16 vCPUs (AMD EPYC, Intel Xeon 6975P-C).", "HSE06+rVV10 single point in our DFT code, started from r²SCAN+rVV10's, with searches for lower electronic states, 4 runs (1 to 73 atoms): 19 to 24 s each on one H200.", "single points in our DFT code, with searches for lower electronic states, by r²SCAN+rVV10 (72 atoms): 133 s on 16 vCPUs (AMD EPYC).", "r²SCAN+rVV10 relaxation of the solid metal in our DFT code (1 atoms): 7 s on 8 vCPUs (AMD EPYC)."]}